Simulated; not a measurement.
{"formula": "LiAuGa2Te4", "space_group": "I-4", "property": "band gap", "method": {"name": "HSE06, without phonons or spin–orbit coupling, but for the values that name the coupling", "program": "dft", "known_error": "In our tests on 150 semiconductors to which it gave 1 to 4 eV, HSE06 missed the measured gap by 0.3 eV on average, and was up to about 1 eV too narrow in ionic ones."}, "notes": ["The change that spin–orbit coupling makes to the gap is from HSE06 made self-consistent with it.", "In our tests on 16 gaps under 4 eV, HSE06 with the coupling was 0.2 eV narrower than measured on average, and it can be 1 eV narrower in an ionic crystal."], "structure": {"cell": {"a": 6.252, "c": 11.999}, "sites": [["Li", "2a", 0, 0, 0], ["Au", "2c", 0, 0.5, 0.25], ["Ga", "2b", 0, 0, 0.5], ["Ga", "2d", 0, 0.5, 0.75], ["Te", "8g", 0.2382, 0.252, 0.6237]], "relaxed_in": "r²SCAN+rVV10", "starting_structure": "a calculated one from the Open Quantum Materials Database"}, "values": {"band_gap_eV": 1.5, "gap_type": "direct", "valence_top_at": "Γ", "conduction_bottom_at": "Γ", "least_direct_gap_eV": 1.5, "band_gap_with_spin_orbit_eV": 1.25, "least_direct_gap_with_spin_orbit_eV": 1.25}, "ground_state": {"method": "r²SCAN+rVV10", "program": "dft", "energy_above_hull_meV_per_atom": 24, "band_gap_eV": 1.06, "band_gap_with_spin_orbit_eV": 0.85, "magnetic_order": "none"}, "run_times": {"this_property": ["HSE06 single point with band energies (8 atoms, 75 k-points, bands at 2 k-points): 31 s on 16 vCPUs (Intel Xeon).", "HSE06 single point (8 atoms, 16 k-points): 7 s on 16 vCPUs (AMD EPYC).", "HSE06+SOC single point (8 atoms, 16 k-points): 32 s on 16 vCPUs (AMD EPYC).", "Together these used 19 vCPU-minutes."]}}